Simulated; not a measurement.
{"formula": "CeSeS", "space_group": "Immm", "property": "Bader charges", "method": {"name": "r²SCAN, with Bader's analysis of the density", "program": "our DFT code", "known_error": "In our tests on over 100 crystals, our DFT code's and VASP's mean charges of an element differed by 0.01 e in the median, and by about 0.3 e at most, in perchlorates, where our DFT code's match a calculation with all the electrons."}, "notes": ["A Bader charge is not an oxidation state: in a salt it's usually smaller, and in an alloy it also counts how the atoms share the space.", "Our own script averages the atoms' charges, and gives any maximum of the density on a bond between two like atoms of a non-metal or metalloid to those atoms.", "Electrons between the atoms, as in an electride, count as an atom's unless the density has a maximum there.", "The remaining notes are on the crystal's structure and ground state.", "r²SCAN leaves the 4f electron of trivalent Ce at the Fermi level, which can make an insulator a metal. A partly filled 4f shell has several states in r²SCAN, and a calculation can end in one that is up to 0.1 eV per atom above the lowest.", "r²SCAN can give a metal moments that are too large, or that the real one lacks, and can choose the wrong order."], "caution": "The crystal's structure or ground state is in some doubt; see the notes after the results.", "structure": {"cell": {"a": 4.155, "b": 5.422, "c": 13.418}, "sites": [["Ce", "4i", 0, 0, 0.3529], ["Se", "4g", 0, 0.251, 0], ["S", "4j", 0.5, 0, 0.2151]], "relaxed_in": "r²SCAN", "starting_structure": "a calculated one from the Alexandria database"}, "values": {"mean_charges_e": {"Ce": 1.89, "Se": -0.73, "S": -1.16}, "mean_basin_volumes_Å3": {"Ce": 19.5, "Se": 28.9, "S": 27.1}}, "ground_state": {"method": "r²SCAN", "program": "our DFT code", "energy_above_hull_meV_per_atom": 0, "magnetic_order": "ferromagnetic", "kind_of_order_is_decided_in_this_method": false}, "notes_on_the_results": {"notes": ["The remaining notes are on the crystal's structure and ground state.", "Learned potentials relaxed some other structures of this formula and put them higher, and DFT didn't calculate them, so one may still be lower.", "The magnetic order is undecided, since the lowest states are too close to rank with confidence.", "A distortion to a lower symmetry shifts atoms by up to 0.01 Å, which is averaged out in the structure that is given."]}, "run_times": {"this_property": ["Our DFT code, r²SCAN single point with Bader charges, with its SCF unconverged (24 atoms, 144 k-points, spin-polarised): 22 min on 16 vCPUs (Intel Xeon).", "Our DFT code, r²SCAN single point with Bader charges (24 atoms, 144 k-points, spin-polarised): 26 min on 32 vCPUs (Intel Xeon).", "Together these used 20 vCPU-hours."]}}